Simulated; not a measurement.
{"material": "amorphous SiO₂/largely crystalline HfO₂ with an oxide layer of 50% Ra and 50% Zr, at 10.9×10¹⁴ cations/cm²", "family": "thinner and thicker dipole layers between amorphous silica and largely crystalline hafnia", "design": {"dopant": "Ra", "codopant": "Zr", "share": 50, "cations": 12}, "added_cations_1e14_per_cm2": {"Ra": 5.44, "Zr": 5.44}, "method": "Learned potentials made this structure. NEP89 quenched the two films, and PET-MAD relaxed them, and then, with every mass set to 25 u, melted the middle of the stack at 5000 K, held it at 3200 K for 4.5 ps, cooled it to 1400 K in 9 ps and then to 100 K, and relaxed it. r²SCAN at 500 eV (PAW, Γ point, dipole correction) then relaxed it for up to 12 steps, towards 0.12 eV/Å. Atoms tagged 0 stayed where the potentials put them, and those tagged 2 moved as one body. The undoped stacks' and crystalline oxides' values were calculated beforehand in the DFT code, with the same PAW files. A threshold shift is the vacuum step of a blank, which is the same stack with a layer of HfO₂, less this stack's. The blank's layer has as many cations as this one. What HSE06 adds to the blank is taken from a blank with eight. No cell was tested for whether bonds still join the silica to the hafnia.", "check_against_measurements": "At this dose the method failed its check. With La, Al and Y, mean shifts from the blank were 0.37 V off, where predicting no shift gives 0.29, though the three came out in the measured order. From the stack with no layer, which wasn't the check's zero, they were 0.20 V off. The measured values were interpolated or scaled from other doses, and the other elements and quantities are unchecked at this one. No measured shift was compared for Ra. No measured shift was compared for Zr.", "limits": "There is no silicon channel, gate metal or fixed charge, and the layer was put at the interface by hand. The potentials have no explicit long-range electrostatics. PET-MAD's energies favour large dipoles more than r²SCAN's do, so it probably exaggerates differences between layers. The slab's free faces can set its gap. The melt's height is fixed by an assumed volume for each oxide, which the added thickness mostly repeats.", "note": "This is one small glass. Its step scatters from glass to glass by 0.6 to 1.2 V, depending on the layer, so only the mean of many is a prediction. A state's shares are as the DFT code divides it among the atoms, and another division would give other shares.", "zero_of_the_shifts": "The blank only adds HfO₂ to HfO₂, which should shift nothing, yet its vacuum step lies 0.41 ± 0.05 V from that of the stack with no layer, for an unknown cause. So the zero of these shifts is unsure by about that much, and those from the blank were mostly more negative than the measured ones.", "threshold_shift_of_all_cells_V": {"mean": -0.946, "standard_error": 0.072, "cells": 127, "mean_from_the_stack_with_no_layer": -0.534}, "r2SCAN": {"vacuum_step_hafnia_less_silica_eV": -0.529, "slab_gap_eV": 3.665, "highest_filled_state_shares": {"O": 0.9, "Si": 0.0, "Hf": 0.04, "Ra": 0.05, "Zr": 0.01}, "lowest_empty_state_shares": {"O": 0.47, "Si": 0.0, "Hf": 0.53, "Ra": 0.0, "Zr": 0.0}, "threshold_shift_V": -1.387, "largest_force_left_eV_per_angstrom": 0.085, "dopants": {"Ra": {"effective_coordination_number": 6.28, "oxygen_bond_angstrom": 2.823, "share_of_its_oxygens_on_Si": 0.07, "share_of_its_oxygens_on_Hf": 0.83}, "Zr": {"effective_coordination_number": 4.85, "oxygen_bond_angstrom": 2.063, "share_of_its_oxygens_on_Si": 0.3, "share_of_its_oxygens_on_Hf": 0.48}}, "Si_O_Si_bridges": 45, "oxygens_on_one_Si": 6, "O_O_bonds": 0}, "structure_from_the_learned_potentials": {"cell_angstrom": [10.5, 10.5, 31.0], "elements": "O Si Si Si O O O Si O O O Si Si O Si O Si Si Si O Si O O Si O O O Si Si O O O O O Si O O Si O O Si O O O O Si O O Si O O O O Si O Si O O O Si Si O O Si O O O O O O O O O O O O O O O Hf O O O Hf O O O Hf O O Hf O Hf O O O O Hf O O O Hf O O Hf O O Hf Hf Hf O O O Hf O Hf O O O O O Hf Hf Hf Hf O O O Hf Hf O O Hf O O O Hf Hf Hf O Hf O O O Ra Zr O O O Ra O O O Zr Ra O O O Ra Ra O O O O Zr Zr Zr Zr O O Ra O O O", "tags": "001111000001101110010001101001100011101001111100110101001111100011011110122121111112121212212111211222211221211221212212121221111222122211212221111111111111111111111111111111", "positions_angstrom": [[3.377, 3.662, 5.754], [4.443, 4.417, 6.738], [6.959, 6.329, 8.925], [3.528, 1.13, 12.164], [7.683, 7.001, 12.646], [3.495, 5.077, 13.336], [4.053, 10.207, 8.203], [3.452, 9.07, 7.2], [10.32, 10.194, 5.568], [0.429, 7.787, 6.851], [9.6, 4.135, 7.066], [3.528, 8.792, 11.81], [4.702, 10.314, 9.668], [0.727, 4.237, 5.111], [6.815, 2.765, 11.269], [3.968, 0.931, 10.593], [0.93, 7.56, 11.086], [1.226, 7.245, 8.2], [0.24, 4.218, 8.184], [5.676, 2.858, 15.634], [5.361, 7.169, 6.683], [0.87, 9.965, 8.023], [9.397, 2.346, 5.077], [7.203, 8.573, 12.899], [0.631, 1.151, 10.04], [4.699, 8.564, 6.296], [8.005, 3.376, 10.344], [9.644, 3.925, 5.479], [10.428, 0.563, 8.698], [1.893, 8.735, 11.607], [8.956, 0.06, 9.441], [4.219, 6.012, 6.616], [7.773, 5.666, 7.71], [6.551, 6.678, 5.691], [0.48, 1.372, 11.667], [5.471, 2.958, 10.39], [10.4, 3.874, 9.677], [0.819, 9.331, 6.523], [4.359, 2.195, 13.016], [2.749, 7.837, 8.038], [1.814, 3.294, 5.957], [0.602, 7.805, 9.56], [1.98, 1.596, 12.207], [3.641, 10.092, 12.766], [7.539, 9.229, 11.422], [3.115, 5.736, 11.919], [6.019, 4.172, 6.346], [0.948, 5.666, 8.296], [7.626, 10.493, 10.402], [6.296, 10.499, 9.462], [9.992, 1.498, 7.445], [9.978, 7.621, 11.773], [1.41, 1.772, 5.547], [4.791, 4.259, 9.713], [2.364, 9.515, 6.072], [7.235, 5.285, 6.201], [3.825, 7.216, 12.234], [3.647, 4.878, 10.682], [1.58, 6.133, 11.552], [9.439, 3.779, 10.924], [8.686, 6.687, 11.447], [4.112, 3.984, 8.263], [5.928, 7.349, 8.21], [10.37, 1.303, 5.863], [8.083, 6.859, 9.968], [10.146, 2.772, 11.944], [1.483, 3.366, 7.555], [10.176, 0.326, 12.592], [4.396, 8.923, 10.467], [9.164, 5.149, 11.768], [5.996, 5.328, 9.725], [8.346, 4.826, 5.084], [9.369, 2.496, 17.42], [3.38, 5.248, 24.105], [10.378, 10.497, 24.102], [8.621, 8.917, 21.529], [6.878, 7.775, 23.915], [0.083, 1.334, 19.929], [6.634, 2.246, 18.306], [3.571, 8.082, 21.693], [6.809, 6.826, 20.099], [1.668, 1.141, 22.222], [5.039, 1.462, 22.277], [10.38, 3.774, 25.491], [8.547, 1.818, 22.252], [8.628, 2.48, 25.862], [0.879, 9.639, 18.639], [1.629, 1.11, 24.385], [5.375, 8.954, 21.758], [5.128, 7.732, 25.871], [3.38, 3.772, 25.488], [5.165, 6.423, 22.246], [5.131, 1.11, 24.385], [1.58, 3.627, 21.743], [1.526, 6.468, 22.162], [8.523, 6.301, 22.343], [3.378, 2.521, 23.902], [0.023, 0.893, 17.674], [3.11, 1.422, 20.052], [1.633, 4.92, 25.922], [3.379, 10.494, 24.099], [8.629, 6.366, 24.402], [1.628, 2.48, 25.856], [5.71, 9.737, 18.021], [2.004, 5.192, 20.587], [8.629, 10.177, 25.919], [10.38, 5.25, 24.11], [7.073, 9.241, 16.836], [10.378, 9.03, 25.498], [1.731, 10.471, 20.351], [0.479, 7.312, 16.959], [5.129, 2.479, 25.857], [10.372, 2.525, 23.904], [7.479, 2.385, 16.59], [5.13, 4.919, 25.921], [10.287, 7.767, 21.795], [10.37, 7.777, 23.916], [8.626, 7.734, 25.877], [3.346, 9.312, 20.142], [6.878, 2.523, 23.902], [5.727, 7.741, 16.015], [8.628, 1.113, 24.388], [7.775, 3.814, 22.37], [5.131, 6.362, 24.399], [6.88, 3.772, 25.49], [10.289, 0.161, 15.681], [3.511, 6.647, 20.187], [7.993, 7.357, 17.337], [6.992, 7.766, 21.812], [3.379, 9.028, 25.494], [6.881, 5.248, 24.107], [1.63, 10.175, 25.916], [10.488, 2.337, 21.677], [5.128, 10.175, 25.917], [1.626, 7.734, 25.869], [8.631, 4.921, 25.923], [5.311, 5.522, 20.301], [3.394, 2.406, 21.745], [6.879, 9.028, 25.497], [6.581, 4.012, 20.928], [1.629, 6.363, 24.399], [6.88, 10.495, 24.102], [3.377, 7.773, 23.914], [9.442, 4.012, 21.329], [8.842, 4.822, 19.014], [9.827, 8.137, 18.23], [7.879, 4.503, 16.3], [1.193, 4.783, 18.892], [6.45, 5.468, 14.381], [6.773, 0.483, 20.339], [7.337, 1.232, 11.468], [5.696, 8.482, 13.373], [1.364, 9.002, 21.701], [4.534, 7.037, 14.408], [1.036, 4.305, 16.304], [1.65, 1.784, 17.196], [8.67, 2.606, 14.563], [8.199, 9.222, 14.003], [0.384, 8.075, 14.518], [3.338, 8.285, 17.741], [4.444, 5.357, 15.726], [3.804, 4.07, 20.572], [9.913, 5.516, 14.535], [6.756, 3.563, 12.686], [5.097, 3.799, 14.055], [9.016, 0.615, 14.312], [6.343, 5.849, 16.581], [8.317, 4.581, 14.164], [8.749, 9.878, 17.942], [5.537, 5.237, 18.298], [4.087, 2.626, 17.945], [2.93, 7.817, 15.002], [7.432, 0.506, 15.785], [10.204, 7.09, 19.909]]}, "structure_after_r2SCAN": {"cell_angstrom": [10.5, 10.5, 31.0], "elements": "O Si Si Si O O O Si O O O Si Si O Si O Si Si Si O Si O O Si O O O Si Si O O O O O Si O O Si O O Si O O O O Si O O Si O O O O Si O Si O O O Si Si O O Si O O O O O O O O O O O O O O O Hf O O O Hf O O O Hf O O Hf O Hf O O O O Hf O O O Hf O O Hf O O Hf Hf Hf O O O Hf O Hf O O O O O Hf Hf Hf Hf O O O Hf Hf O O Hf O O O Hf Hf Hf O Hf O O O Ra Zr O O O Ra O O O Zr Ra O O O Ra Ra O O O O Zr Zr Zr Zr O O Ra O O O", "tags": "001111000001101110010001101001100011101001111100110101001111100011011110122121111112121212212111211222211221211221212212121221111222122211212221111111111111111111111111111111", "positions_angstrom": [[3.377, 3.662, 5.754], [4.443, 4.417, 6.738], [6.967, 6.33, 8.93], [3.536, 1.099, 12.171], [7.581, 6.898, 12.528], [3.594, 5.033, 13.302], [4.053, 10.207, 8.203], [3.452, 9.07, 7.2], [10.32, 10.194, 5.568], [0.429, 7.787, 6.851], [9.6, 4.135, 7.066], [3.544, 8.755, 11.846], [4.697, 10.277, 9.679], [0.727, 4.237, 5.111], [6.82, 2.71, 11.256], [3.994, 0.913, 10.598], [0.938, 7.522, 11.129], [1.226, 7.245, 8.2], [0.24, 4.218, 8.184], [5.766, 2.665, 15.63], [5.361, 7.169, 6.683], [0.87, 9.965, 8.023], [9.397, 2.346, 5.077], [7.224, 8.478, 12.861], [0.628, 1.118, 10.046], [4.699, 8.564, 6.296], [8.014, 3.302, 10.315], [9.644, 3.925, 5.479], [10.428, 0.563, 8.698], [1.898, 8.682, 11.69], [8.95, 0.034, 9.402], [4.219, 6.012, 6.616], [7.773, 5.666, 7.71], [6.551, 6.678, 5.691], [0.476, 1.314, 11.688], [5.475, 2.948, 10.379], [10.409, 3.821, 9.656], [0.819, 9.331, 6.523], [4.35, 2.162, 13.029], [2.749, 7.837, 8.038], [1.814, 3.294, 5.957], [0.653, 7.787, 9.588], [1.982, 1.552, 12.202], [3.681, 10.071, 12.767], [7.564, 9.18, 11.401], [3.158, 5.712, 11.921], [6.019, 4.172, 6.346], [0.948, 5.666, 8.296], [7.624, 10.434, 10.375], [6.292, 10.402, 9.434], [9.992, 1.498, 7.445], [9.971, 7.548, 11.788], [1.41, 1.772, 5.547], [4.803, 4.252, 9.716], [2.364, 9.515, 6.072], [7.235, 5.285, 6.201], [3.879, 7.18, 12.22], [3.647, 4.883, 10.645], [1.609, 6.102, 11.591], [9.442, 3.717, 10.901], [8.688, 6.615, 11.427], [4.112, 3.984, 8.263], [5.928, 7.349, 8.21], [10.37, 1.303, 5.863], [8.134, 6.839, 9.924], [10.139, 2.72, 11.933], [1.483, 3.366, 7.555], [10.189, 0.252, 12.588], [4.348, 8.889, 10.457], [9.177, 5.091, 11.709], [6.014, 5.317, 9.718], [8.346, 4.826, 5.084], [9.402, 2.127, 17.486], [3.454, 4.791, 24.171], [10.453, 10.04, 24.168], [8.689, 8.485, 21.637], [6.952, 7.318, 23.981], [0.202, 0.917, 19.972], [6.654, 1.987, 18.33], [3.615, 7.624, 21.748], [6.922, 6.376, 20.192], [1.752, 0.681, 22.276], [5.107, 1.032, 22.362], [10.454, 3.317, 25.557], [8.635, 1.364, 22.316], [8.702, 2.023, 25.928], [1.012, 9.25, 18.637], [1.703, 0.654, 24.45], [5.42, 8.496, 21.844], [5.202, 7.276, 25.936], [3.454, 3.316, 25.553], [5.25, 5.954, 22.312], [5.205, 0.653, 24.451], [1.665, 3.168, 21.824], [1.616, 6.038, 22.236], [8.602, 5.858, 22.419], [3.452, 2.065, 23.967], [0.097, 0.554, 17.746], [3.228, 0.976, 20.09], [1.707, 4.464, 25.987], [3.453, 10.038, 24.165], [8.703, 5.909, 24.468], [1.702, 2.023, 25.921], [5.848, 9.342, 18.132], [2.113, 4.734, 20.68], [8.704, 9.72, 25.984], [10.454, 4.793, 24.175], [7.189, 8.928, 16.92], [10.452, 8.573, 25.563], [1.836, 10.025, 20.381], [0.591, 6.867, 17.01], [5.203, 2.022, 25.923], [10.446, 2.068, 23.97], [7.516, 2.097, 16.65], [5.204, 4.462, 25.986], [10.34, 7.34, 21.85], [10.444, 7.32, 23.982], [8.701, 7.277, 25.943], [3.412, 8.832, 20.201], [6.952, 2.066, 23.968], [5.849, 7.502, 16.022], [8.703, 0.656, 24.453], [7.876, 3.365, 22.426], [5.206, 5.905, 24.464], [6.955, 3.315, 25.556], [10.377, -0.207, 15.731], [3.601, 6.196, 20.252], [8.063, 6.998, 17.382], [7.054, 7.352, 21.887], [3.453, 8.572, 25.56], [6.955, 4.792, 24.173], [1.704, 9.718, 25.982], [10.562, 1.882, 21.727], [5.202, 9.718, 25.982], [1.701, 7.277, 25.935], [8.705, 4.464, 25.988], [5.403, 5.095, 20.352], [3.463, 1.949, 21.791], [6.954, 8.571, 25.562], [6.697, 3.591, 20.989], [1.704, 5.906, 24.465], [6.954, 10.038, 24.168], [3.451, 7.316, 23.979], [9.532, 3.56, 21.391], [8.8, 4.462, 19.114], [9.974, 7.758, 18.272], [7.984, 4.219, 16.346], [1.317, 4.355, 18.999], [6.581, 5.29, 14.438], [6.699, 0.136, 20.373], [7.297, 1.169, 11.411], [5.726, 8.464, 13.378], [1.41, 8.576, 21.75], [4.651, 6.925, 14.404], [0.865, 3.97, 16.412], [1.675, 1.476, 17.227], [8.777, 2.324, 14.612], [8.302, 8.984, 13.954], [0.489, 7.762, 14.558], [3.467, 7.779, 17.799], [4.518, 5.165, 15.703], [3.913, 3.624, 20.653], [9.963, 5.237, 14.448], [6.793, 3.449, 12.695], [5.137, 3.703, 14.14], [9.108, 0.335, 14.402], [6.458, 5.611, 16.619], [8.377, 4.276, 14.211], [8.882, 9.496, 17.987], [5.59, 4.974, 18.316], [4.04, 2.416, 17.969], [3.095, 7.731, 15.01], [7.515, 0.208, 15.862], [10.272, 6.706, 19.957]]}, "run_times": ["melt and quench of 2 cells with the learned potential PET-MAD, 64 runs (174 atoms): 2,303 to 6,166 s each on 4 vCPUs (AMD EPYC, Intel Xeon).", "r²SCAN relaxation, 127 runs (174 atoms): 258 to 2,136 s each on 16 vCPUs (AMD EPYC, Intel Xeon).", "HSE06 single point, 4 runs (174 atoms): 678 to 1,135 s each on 16 vCPUs (AMD EPYC)."]}